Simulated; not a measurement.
{"formula": "CaMgPdAg", "space_group": "F-43m", "property": "relaxed structure and formation energy", "method": {"name": "r²SCAN", "program": "dft", "known_error": "On alloys and other crystals with few anions or none in our tests, it missed measured formation enthalpies by 0.05 eV per atom and volumes by 1.5% on average. Its competing phases and elements may have used any of our builds. Put on one zero, their energies agreed within 0.13 meV per atom in nine of ten, but about one magnetic run in fifty ended in another state."}, "notes": ["A learned potential took the relaxation's first steps, and DFT finished it. No distortion of lower symmetry was looked for, except any that an order of spins or orbitals brings, so the crystal may be unstable against one.", "The hull is built from a list of measured and predicted phases of these elements, in the same method. Most of those were relaxed by a learned potential and then loosely by DFT, which in a few left the potential's cell as it was.", "In our tests the cohesive energies of 22 transition metals missed by 0.4 eV per atom on average, and a compound carries its elements' errors in proportion.", "The states at the Fermi level are averaged over about 0.1 eV.", "Our list of phases has no other structure of this formula, so none was compared."], "values": {"formation_energy_eV_per_atom": -0.411, "energy_above_hull_meV_per_atom": 101, "cohesive_energy_eV_per_atom": 3.1, "band_gap_eV": 0.0, "states_at_fermi_level_per_eV_per_atom": 0.38, "unenhanced_sommerfeld_coefficient_mJ_per_K2_per_mol_of_atoms": 0.89, "density_g_per_cm3": 5.76, "volume_Å3_per_atom": 20.09, "magnetic_order": "none", "dimensions_of_bonding": 3, "is_polar": false, "nearest_neighbours_Å": {"Ca–Ag": 2.97, "Ca–Pd": 2.97, "Mg–Pd": 2.97}, "neighbours": {"Ca": "4 Pd at 2.97 Å, 4 Ag at 2.97 Å and 6 Mg at 3.42 Å", "Mg": "4 Pd at 2.97 Å, 4 Ag at 2.97 Å and 6 Ca at 3.42 Å", "Pd": "4 Ca at 2.97 Å, 4 Mg at 2.97 Å and 6 Ag at 3.42 Å", "Ag": "4 Ca at 2.97 Å, 4 Mg at 2.97 Å and 6 Pd at 3.42 Å"}, "lowest_mixture_of_other_formulas": [{"formula": "CaAg", "space_group": "Pnma", "share_of_atoms": 0.5, "formation_energy_eV_per_atom": -0.308, "structure_is_by_analogy": true}, {"formula": "MgPd", "space_group": "Pm-3m", "share_of_atoms": 0.5, "formation_energy_eV_per_atom": -0.717, "structure_is_from": "the Materials Project"}], "energy_above_that_mixture_meV_per_atom": 101}, "structure": {"cell": {"a": 6.85}, "sites": [["Ca", "4a", 0, 0, 0], ["Mg", "4b", 0.5, 0.5, 0.5], ["Pd", "4c", 0.25, 0.25, 0.25], ["Ag", "4d", 0.75, 0.75, 0.75]], "relaxed_in": "r²SCAN", "before_relaxation": {"source": "a calculated one from the Alexandria database", "space_group": "F-43m", "cell": {"a": 6.902}, "sites": [["Ca", "4a", 0, 0, 0], ["Mg", "4b", 0.5, 0.5, 0.5], ["Pd", "4c", 0.25, 0.25, 0.25], ["Ag", "4d", 0.75, 0.75, 0.75]]}}, "notes_on_the_results": {"notes": ["The formation energy is relative to fcc Ca, hcp Mg, fcc Pd (ferromagnetic in r²SCAN, unlike the real metal; the moments lower that metal by about 10 meV per Pd atom) and fcc Ag.", "The CaAg in the mixture lies 2 meV per atom below a measured form, which is in space group Cmcm (COD 1509163).", "No lower state came from starting with parallel or opposed spins."]}, "run_times": {"relaxation_and_ground_state": ["The learned potential PET-MAD, first guess at the structure, which DFT may not use (4 atoms): 13 s on 4 vCPUs (AMD EPYC).", "r²SCAN single point, 8 runs: from 7 s (4 atoms, 432 k-points, light settings) to 32 s (8 atoms, 256 k-points, spin-polarised, light settings) on 4 vCPUs (Intel Xeon), summing to 1.8 min.", "r²SCAN relaxation, 2 runs (4 atoms, 4 steps): 11 s (8×8×8 k-mesh) and 23 s (14×14×14 k-mesh) on 4 vCPUs (Intel Xeon).", "r²SCAN single point with band energies (4 atoms, 8×8×8 k-mesh, bands at 108 k-points): 15 s on 4 vCPUs (Intel Xeon).", "Together these used 11 vCPU-minutes."]}}